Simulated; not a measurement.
{"material": "amorphous In₀.₆Ga₀.₄O₁.₅ on GaN", "family": "amorphous insulators on GaN and silicon carbide", "design": {"channel": "GaN", "host": "In", "guest": "Ga", "share": 0.4, "nitrogen": 0}, "what": "one cell of amorphous In₀.₆Ga₀.₄O₁.₅", "formula": "Ga19In29O72", "method": "Quenched from the melt with the learned potential PET-MAD, which also gave the vibrations, and relaxed with its cell in r²SCAN (our DFT code). The gap with vibrations is from one snapshot, so its difference from the gap at rest is noisy. A gap is at Γ. It passes over one filled level for every 20 anions, and up to as many empty ones that are spread over fewer than ten atoms. The optical permittivity is from r²SCAN in VASP.", "check_against_measurements": {"summary": "Barriers for holes were compared with 18 photoemission values from three groups, mostly of simple oxides on GaN. A change of insulator within one group's values was 0.63 eV off, against 1.03 eV for predicting no change, but among the metal oxides alone it was hardly better than predicting no change. Barriers for electrons failed the same check (1.6 eV off, no better than no change), and oxynitrides, the interface's own dipole and the other properties are unchecked.", "properties": {"barrier for holes": {"bar": "missed, with an error in a change of 0.63 eV, where 0.5 was allowed and predicting no change gives 1.03", "least_change_taken_as_resolved": "0.65 eV"}}, "failed": {"barrier for electrons": "an error in a change of 1.63 eV, against a bar of 0.50 and 1.60 for predicting no change"}}, "known_limit": "Against 12 measured cases on GaN and SiC, ten of this method's conduction edges were within about 0.8 eV, as often high as low. MgO's was about 3 eV too low, and that of an oxide of Al and Ti 1.5 eV too high. So a change in the barrier for electrons between insulators was no better than predicting none.", "caveats": ["By our own rule, a cell is partly crystallised if its cations' strongest Bragg peak is over half a perfect crystal's. Glassy ones have 0.15 to 0.4 of it, and some lie between.", "The hybrid's gaps of these glasses can miss those of real films by about 2 eV either way. Silica's is 9.9 eV against a measured 8.9 (Afanas'ev and Stesmans, 2000), and MgO's barriers on GaN are 2.3 eV for holes and 0.1 for electrons, against a measured 1.2 and 2.8 (Supardan and colleagues, 2019)."], "quench_ps": 13.8, "partly_crystallised": false, "density_g_cm3": 6.28, "optical_permittivity_zz": 4.197, "gap_ev": {"r2scan": 1.711, "hse06": 2.694, "dielectric_dependent_pbe0": 3.31, "dielectric_dependent_pbe0_with_vibrations": 3.086}, "cations": {"Ga": {"anions_around": 4.789, "median_bond_angstrom": 1.9}, "In": {"anions_around": 5.483, "median_bond_angstrom": 2.167}}, "largest_force_left_ev_angstrom": 0.023, "structure_from_learned_potential": {"lattice_angstrom": [[11.61, 0.0, 0.0], [0.0, 11.61, 0.0], [0.0, 0.0, 11.61]], "sites_fractional": [["O", 0.9073, 0.097, 0.6775], ["O", 0.0149, 0.5119, 0.7635], ["O", 0.4841, 0.0049, 0.8584], ["O", 0.4957, 0.6726, 0.5497], ["O", 0.1144, 0.5795, 0.2143], ["In", 0.2215, 0.6927, 0.3124], ["Ga", 0.6532, 0.3776, 0.8769], ["O", 0.7149, 0.8491, 0.2346], ["O", 0.664, 0.5298, 0.9385], ["In", 0.5341, 0.2376, 0.6665], ["O", 0.4585, 0.5231, 0.8306], ["O", 0.2642, 0.8839, 0.7595], ["In", 0.4563, 0.5156, 0.6485], ["O", 0.6277, 0.1108, 0.0096], ["Ga", 0.3554, 0.2788, 0.1425], ["O", 0.7555, 0.9344, 0.8247], ["Ga", 0.1517, 0.4369, 0.7336], ["O", 0.7619, 0.5282, 0.1577], ["O", 0.521, 0.2165, 0.4875], ["In", 0.5657, 0.7706, 0.1668], ["Ga", 0.3633, 0.5431, 0.1238], ["In", 0.2332, 0.9737, 0.6131], ["Ga", 0.3778, 0.371, 0.8795], ["In", 0.4871, 0.5944, 0.3726], ["Ga", 0.6161, 0.4768, 0.108], ["O", 0.4601, 0.267, 0.2685], ["O", 0.6243, 0.4033, 0.7032], ["O", 0.8173, 0.8435, 0.6206], ["Ga", 0.5459, 0.3435, 0.3915], ["O", 0.2114, 0.3218, 0.1825], ["In", 0.8119, 0.6448, 0.011], ["O", 0.0086, 0.8664, 0.7515], ["O", 0.3844, 0.9976, 0.5271], ["In", 0.9633, 0.3952, 0.8992], ["O", 0.0279, 0.8616, 0.9913], ["Ga", 0.0158, 0.6736, 0.7851], ["In", 0.8697, 0.7712, 0.2937], ["O", 0.2732, 0.5699, 0.6786], ["O", 0.0212, 0.1643, 0.4316], ["O", 0.9222, 0.7115, 0.1384], ["In", 0.76, 0.4111, 0.5942], ["In", 0.3199, 0.9462, 0.1481], ["In", 0.6313, 0.9406, 0.9563], ["In", 0.7958, 0.2208, 0.0401], ["O", 0.3305, 0.5375, 0.283], ["In", 0.9624, 0.5788, 0.4987], ["O", 0.3976, 0.4027, 0.0494], ["O", 0.4707, 0.4527, 0.4817], ["O", 0.6666, 0.6497, 0.379], ["O", 0.646, 0.707, 0.7414], ["In", 0.6813, 0.7148, 0.5521], ["O", 0.1398, 0.7116, 0.8757], ["In", 0.586, 0.1679, 0.176], ["Ga", 0.4692, 0.1433, 0.937], ["In", 0.9565, 0.4996, 0.1832], ["O", 0.8056, 0.5822, 0.5874], ["O", 0.6395, 0.3291, 0.0582], ["O", 0.8005, 0.3186, 0.8782], ["O", 0.9456, 0.7556, 0.4497], ["O", 0.2639, 0.915, 0.9803], ["In", 0.0196, 0.2178, 0.6066], ["Ga", 0.3799, 0.8896, 0.8775], ["O", 0.1412, 0.561, 0.4469], ["In", 0.1016, 0.7074, 0.0707], ["O", 0.6219, 0.8846, 0.5008], ["O", 0.2739, 0.639, 0.044], ["O", 0.0578, 0.6911, 0.6268], ["O", 0.713, 0.371, 0.417], ["O", 0.884, 0.553, 0.341], ["O", 0.9662, 0.5387, 0.0065], ["In", 0.2985, 0.6243, 0.8656], ["O", 0.6619, 0.7576, 0.9881], ["O", 0.5784, 0.4601, 0.2726], ["O", 0.2733, 0.0226, 0.3045], ["In", 0.9751, 0.9777, 0.1095], ["Ga", 0.0668, 0.2536, 0.1679], ["O", 0.9438, 0.9387, 0.2784], ["O", 0.4418, 0.7606, 0.3075], ["Ga", 0.2034, 0.6528, 0.5677], ["O", 0.0856, 0.1006, 0.1771], ["O", 0.3813, 0.3359, 0.6797], ["O", 0.1848, 0.8225, 0.1991], ["O", 0.4073, 0.1395, 0.088], ["O", 0.866, 0.0609, 0.998], ["Ga", 0.1374, 0.8886, 0.8721], ["Ga", 0.7779, 0.7891, 0.7702], ["O", 0.7754, 0.0887, 0.4546], ["In", 0.6863, 0.978, 0.3547], ["Ga", 0.73, 0.5134, 0.324], ["Ga", 0.2741, 0.2814, 0.5764], ["Ga", 0.1817, 0.1746, 0.823], ["O", 0.2759, 0.2681, 0.4219], ["O", 0.3169, 0.2145, 0.8897], ["O", 0.6501, 0.1264, 0.7174], ["In", 0.1859, 0.4132, 0.3421], ["Ga", 0.5716, 0.6539, 0.8769], ["O", 0.5191, 0.2837, 0.8642], ["O", 0.27, 0.7615, 0.4777], ["In", 0.7472, 0.0233, 0.6199], ["O", 0.4834, 0.8978, 0.0768], ["O", 0.5337, 0.0385, 0.2914], ["O", 0.089, 0.9414, 0.5191], ["O", 0.0722, 0.2887, 0.7937], ["O", 0.5135, 0.6039, 0.1096], ["Ga", 0.9823, 0.8413, 0.5855], ["In", 0.0923, 0.0206, 0.35], ["O", 0.8713, 0.6911, 0.8458], ["O", 0.1439, 0.3697, 0.5911], ["O", 0.9638, 0.3019, 0.058], ["In", 0.4446, 0.8383, 0.4751], ["O", 0.2374, 0.4471, 0.8667], ["O", 0.9083, 0.3434, 0.5374], ["In", 0.8605, 0.2366, 0.3793], ["In", 0.9238, 0.0167, 0.8336], ["In", 0.3985, 0.122, 0.3877], ["O", 0.4369, 0.7434, 0.8661], ["O", 0.205, 0.1507, 0.6561], ["O", 0.0074, 0.3508, 0.2845], ["O", 0.1001, 0.0512, 0.8676], ["O", 0.7658, 0.1876, 0.2229]]}, "structure_after_r2scan": {"lattice_angstrom": [[11.65, -0.304, 0.113], [-0.304, 11.271, 0.058], [0.113, 0.058, 11.703]], "sites_fractional": [["O", 0.9239, 0.0946, 0.6775], ["O", 0.0305, 0.5133, 0.7738], ["O", 0.5045, 0.0262, 0.8544], ["O", 0.5119, 0.676, 0.5363], ["O", 0.0782, 0.5827, 0.2048], ["In", 0.1429, 0.696, 0.3296], ["Ga", 0.6588, 0.4018, 0.8604], ["O", 0.7144, 0.8689, 0.2166], ["O", 0.6634, 0.5378, 0.9483], ["In", 0.52, 0.2367, 0.6955], ["O", 0.4612, 0.5343, 0.8389], ["O", 0.2822, 0.8986, 0.7707], ["In", 0.4624, 0.53, 0.6565], ["O", 0.6286, 0.116, 0.0244], ["Ga", 0.3614, 0.2807, 0.1498], ["O", 0.7602, 0.9396, 0.7856], ["Ga", 0.1666, 0.4359, 0.7481], ["O", 0.7521, 0.5546, 0.1691], ["O", 0.4575, 0.2342, 0.5244], ["In", 0.5661, 0.7873, 0.1551], ["Ga", 0.3578, 0.5507, 0.1208], ["In", 0.2337, 0.9646, 0.6185], ["Ga", 0.3827, 0.3774, 0.8871], ["In", 0.4251, 0.6116, 0.3816], ["Ga", 0.6065, 0.487, 0.1199], ["O", 0.4527, 0.2692, 0.2849], ["O", 0.6152, 0.4195, 0.7057], ["O", 0.8427, 0.8105, 0.6052], ["Ga", 0.5063, 0.3626, 0.4092], ["O", 0.2115, 0.3042, 0.167], ["In", 0.8108, 0.6557, 0.0099], ["O", 0.0322, 0.8565, 0.73], ["O", 0.3836, 0.9814, 0.5223], ["In", 0.9637, 0.3965, 0.8962], ["O", 0.0192, 0.8693, 0.9701], ["Ga", 0.0246, 0.6817, 0.7762], ["In", 0.8477, 0.7636, 0.2953], ["O", 0.2788, 0.5775, 0.6857], ["O", 0.0291, 0.1613, 0.4339], ["O", 0.9116, 0.7536, 0.1301], ["In", 0.7468, 0.3614, 0.5972], ["In", 0.3114, 0.9335, 0.1539], ["In", 0.6648, 0.9612, 0.9418], ["In", 0.7874, 0.217, 0.0415], ["O", 0.3099, 0.5217, 0.2691], ["In", 0.9457, 0.5359, 0.496], ["O", 0.409, 0.4081, 0.0554], ["O", 0.4056, 0.4563, 0.4949], ["O", 0.7181, 0.6659, 0.3797], ["O", 0.649, 0.6989, 0.7388], ["In", 0.6932, 0.701, 0.5517], ["O", 0.1421, 0.7147, 0.8784], ["In", 0.5855, 0.1722, 0.1981], ["Ga", 0.4773, 0.1489, 0.9558], ["In", 0.9335, 0.4742, 0.1792], ["O", 0.7941, 0.5495, 0.5839], ["O", 0.6471, 0.3327, 0.1108], ["O", 0.7929, 0.3279, 0.8859], ["O", 0.9753, 0.7196, 0.4157], ["O", 0.2672, 0.9246, 0.9852], ["In", 0.0425, 0.2211, 0.6038], ["Ga", 0.3971, 0.9037, 0.8964], ["O", 0.1164, 0.5234, 0.4357], ["In", 0.0932, 0.7047, 0.064], ["O", 0.6669, 0.9009, 0.5032], ["O", 0.2718, 0.651, 0.0465], ["O", 0.0598, 0.6652, 0.6129], ["O", 0.6606, 0.376, 0.4413], ["O", 0.8585, 0.4551, 0.3448], ["O", 0.9513, 0.5412, 0.0118], ["In", 0.3014, 0.6363, 0.8683], ["O", 0.6694, 0.7759, 0.9777], ["O", 0.5522, 0.4933, 0.2949], ["O", 0.2656, 0.0271, 0.296], ["In", 0.943, 0.9475, 0.1107], ["Ga", 0.0685, 0.2337, 0.1434], ["O", 0.9156, 0.9437, 0.2994], ["O", 0.4608, 0.7786, 0.3043], ["Ga", 0.1979, 0.6025, 0.5561], ["O", 0.0647, 0.077, 0.1654], ["O", 0.3794, 0.3468, 0.7093], ["O", 0.1583, 0.825, 0.2008], ["O", 0.4173, 0.1408, 0.1035], ["O", 0.8435, 0.0384, 0.987], ["Ga", 0.1532, 0.8944, 0.8758], ["Ga", 0.787, 0.7813, 0.7554], ["O", 0.7773, 0.126, 0.4581], ["In", 0.7326, 0.0057, 0.3353], ["Ga", 0.7088, 0.508, 0.3383], ["Ga", 0.3046, 0.3023, 0.5676], ["Ga", 0.1986, 0.1784, 0.8149], ["O", 0.2589, 0.2575, 0.4218], ["O", 0.3256, 0.212, 0.9008], ["O", 0.6831, 0.1897, 0.6712], ["In", 0.1814, 0.3896, 0.3307], ["Ga", 0.5725, 0.6637, 0.8817], ["O", 0.5314, 0.2922, 0.8809], ["O", 0.2745, 0.7024, 0.452], ["In", 0.7622, 0.0362, 0.6137], ["O", 0.4709, 0.904, 0.0666], ["O", 0.545, 0.0409, 0.3269], ["O", 0.1087, 0.9179, 0.4997], ["O", 0.0823, 0.2871, 0.7974], ["O", 0.5107, 0.6159, 0.1027], ["Ga", 0.9991, 0.8126, 0.5653], ["In", 0.0871, 0.0188, 0.343], ["O", 0.8771, 0.6929, 0.8412], ["O", 0.1678, 0.3791, 0.6009], ["O", 0.9599, 0.2933, 0.0481], ["In", 0.4985, 0.8737, 0.4506], ["O", 0.2421, 0.4515, 0.885], ["O", 0.9171, 0.3433, 0.545], ["In", 0.8846, 0.2528, 0.376], ["In", 0.9409, 0.9992, 0.8288], ["In", 0.3841, 0.1182, 0.3951], ["O", 0.4456, 0.7568, 0.8655], ["O", 0.2194, 0.1511, 0.6528], ["O", 0.0156, 0.3286, 0.2629], ["O", 0.1092, 0.0534, 0.8618], ["O", 0.7741, 0.167, 0.2252]]}, "run_times": ["r²SCAN and HSE06 on the channel's crystal in our DFT code (4 atoms): 11 s on 16 vCPUs (Intel Xeon).", "melt, quench and vibrations of the glass with PET-MAD, 6 runs (120 atoms): 2,836 to 3,031 s each on 4 vCPUs (AMD EPYC).", "r²SCAN relaxation of the glass in our DFT code, 6 runs (120 atoms): 208 to 765 s each on 16 vCPUs (Intel Xeon).", "levels of the glass in our DFT code, once with HSE06 and twice with dielectric-dependent PBE0, 6 runs (120 atoms): 506 to 1,258 s each on 16 vCPUs (Intel Xeon).", "melt and quench of the insulator on the channel with PET-MAD, 10 runs (302 atoms): 1,080 to 1,969 s each on 16 vCPUs (AMD EPYC).", "r²SCAN relaxation of the stack in our DFT code, 10 runs (392 atoms): 511 to 1,556 s each on 16 vCPUs (Intel Xeon)."]}